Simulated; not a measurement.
{"material": "amorphous SiO₂/largely crystalline HfO₂ with an oxide layer of 75% Sm and 25% Zr", "family": "dipole layers between amorphous silica and largely crystalline hafnia", "design": {"dopant": "Zr", "codopant": "Sm", "share": 75}, "added_cations_1e14_per_cm2": {"Sm": 5.44, "Zr": 1.81}, "method": "Learned potentials made this structure. NEP89 quenched the two films, and PET-MAD relaxed them, and then, with every mass set to 25 u, melted the middle of the stack at 5000 K, held it at 3200 K for 4.5 ps, cooled it to 1400 K in 9 ps and then to 100 K, and relaxed it. r²SCAN in our DFT code at 500 eV (PAW, Γ point, dipole correction) then relaxed it for up to 12 steps, towards 0.12 eV/Å. Atoms tagged 0 stayed where the potentials put them, and those tagged 2 moved as one body. The undoped stacks' and crystalline oxides' values were calculated beforehand in our DFT code, with the same PAW files. A threshold shift is the vacuum step of a blank, which is the same stack with a layer of HfO₂, less this stack's. The learned potential is poor for open 4f shells, so it melted Y in place of Sm, and only the DFT relaxation tells the two apart. There Sm is trivalent, with its 4f electrons held in the core, so their levels are left out of the gap.", "check_against_measurements": "This method missed its check: for six elements, differences between mean shifts were 0.32 V off, where 0.25 was allowed and predicting no change gives 0.44. That supports a large change's direction, and not its size. The other quantities are unchecked. No measured shift was compared for Sm. No measured shift was compared for Zr.", "limits": "There is no silicon channel, gate metal or fixed charge, and the layer was put at the interface by hand. The potentials have no explicit long-range electrostatics. PET-MAD's energies favour large dipoles more than r²SCAN's do, so it probably exaggerates differences between layers. The slab's free faces can set its gap. The melt's height is fixed by an assumed volume for each oxide, which the added thickness mostly repeats.", "note": "This is one small glass. Its step scatters from glass to glass by 0.6 to 1.2 V, depending on the layer, so only the mean of many is a prediction. A state's shares are as our DFT code divides it among the atoms, and another division would give other shares.", "caution": "Some of these results are doubtful; see the notes after them.", "zero_of_the_shifts": "The blank only adds HfO₂ to HfO₂, which should shift nothing, yet its vacuum step lies 0.26 ± 0.05 V from that of the stack with no layer, for an unknown cause. So the zero of these shifts is unsure by about that much, and those from the blank were mostly more negative than the measured ones.", "threshold_shift_of_all_cells_V": {"mean": -0.406, "standard_error": 0.067, "cells": 128, "mean_from_the_stack_with_no_layer": -0.142}, "r2SCAN": {"vacuum_step_hafnia_less_silica_eV": -0.929, "slab_gap_eV": 4.37, "highest_filled_state_shares": {"O": 0.96, "Si": 0.0, "Hf": 0.04, "Sm": 0.01, "Zr": 0.0}, "lowest_empty_state_shares": {"O": 0.6, "Si": 0.02, "Hf": 0.09, "Sm": 0.26, "Zr": 0.03}, "threshold_shift_V": -0.422, "largest_force_left_eV_per_angstrom": 0.083, "dopants": {"Sm": {"effective_coordination_number": 4.95, "oxygen_bond_angstrom": 2.297, "share_of_its_oxygens_on_Si": 0.21, "share_of_its_oxygens_on_Hf": 0.67}, "Zr": {"effective_coordination_number": 4.91, "oxygen_bond_angstrom": 2.07, "share_of_its_oxygens_on_Si": 0.33, "share_of_its_oxygens_on_Hf": 0.22}}, "Si_O_Si_bridges": 44, "oxygens_on_one_Si": 8, "O_O_bonds": 0}, "structure_from_the_learned_potentials": {"cell_angstrom": [10.5, 10.5, 29.0], "elements": "O O O O Si O O Si O Si O Si O O O O O Si Si O O Si Si Si O Si O O O Si O O O Si Si O O O Si O Si O O Si O Si O O Si O O O O O Si O O O O O O Si O Si Si O O O Si O O Si O O Hf O O O O O Hf O Hf Hf O O O Hf Hf O Hf Hf O O Hf Hf O O O O O O O O O Hf O O Hf Hf O O O O O O O Hf O O O Hf Hf Hf O Hf Hf O O O Hf O O O Hf O O O Hf O Hf O Hf O O O Sm O Sm O O O O O O O Sm Sm Zr Sm O O Zr O Sm", "tags": "111010101100111010101010011111110101000001110000000000011001110011110001112212122212112122222111111122121221212212112121112111222212211221112122111111111111111111111", "positions_angstrom": [[2.728, 5.616, 11.312], [7.766, 8.261, 9.55], [9.855, 2.185, 12.0], [5.884, 2.443, 5.377], [0.812, 1.602, 11.501], [0.564, 1.267, 5.292], [5.213, 5.797, 15.539], [8.22, 1.629, 8.177], [8.83, 5.963, 9.187], [3.941, 5.196, 10.278], [4.979, 0.571, 7.142], [3.121, 4.092, 7.559], [6.584, 8.84, 11.803], [0.515, 9.197, 9.613], [1.082, 7.779, 11.76], [8.508, 2.124, 5.137], [9.225, 9.083, 11.579], [9.2, 8.319, 5.754], [1.534, 8.19, 8.862], [8.0, 7.351, 5.148], [5.649, 1.135, 9.632], [5.835, 0.018, 8.395], [7.895, 8.213, 11.179], [1.862, 1.843, 8.654], [3.276, 1.653, 5.508], [4.411, 7.785, 8.946], [8.495, 1.917, 9.708], [3.201, 4.94, 8.886], [0.012, 5.389, 11.249], [1.293, 6.344, 10.975], [8.257, 4.111, 11.079], [1.206, 6.691, 9.387], [7.012, 6.582, 7.425], [8.955, 5.528, 10.755], [3.934, 6.487, 6.046], [3.037, 8.509, 9.406], [9.583, 1.3, 7.374], [5.411, 6.386, 5.352], [4.66, 1.943, 6.326], [0.157, 7.94, 5.105], [6.974, 6.236, 5.824], [0.898, 0.002, 11.853], [3.224, 1.882, 9.519], [8.472, 2.513, 11.187], [1.915, 0.639, 7.562], [9.534, 1.0, 5.77], [1.792, 3.168, 7.691], [2.84, 7.321, 5.187], [8.152, 7.243, 8.385], [7.395, 0.229, 7.989], [2.162, 9.77, 5.301], [4.149, 7.168, 7.488], [7.429, 4.682, 5.505], [3.195, 5.057, 6.272], [1.643, 8.293, 5.684], [4.495, 1.458, 11.873], [4.831, 6.563, 9.982], [9.048, 9.944, 5.503], [7.467, 2.858, 7.419], [8.188, 6.67, 11.616], [4.724, 3.775, 10.615], [5.581, 7.09, 16.39], [4.41, 3.12, 7.416], [1.981, 0.748, 5.917], [4.55, 2.11, 10.388], [0.776, 1.784, 9.858], [5.447, 9.023, 8.802], [1.935, 2.357, 12.338], [7.337, 3.072, 5.811], [9.196, 7.953, 7.357], [1.437, 8.235, 7.281], [0.304, 9.136, 11.235], [7.369, 1.824, 12.129], [9.167, 8.735, 18.098], [2.227, 0.551, 23.467], [0.475, 6.949, 23.892], [6.334, 9.285, 18.124], [2.231, 9.797, 21.883], [4.084, 3.097, 16.914], [5.728, 9.805, 21.88], [9.226, 0.552, 23.465], [5.728, 7.278, 22.08], [9.296, 10.026, 19.757], [5.727, 0.554, 23.464], [0.431, 8.75, 20.269], [5.611, 1.344, 18.487], [5.727, 2.028, 22.074], [7.478, 2.185, 18.468], [7.478, 8.391, 22.363], [7.478, 4.509, 23.837], [5.727, 5.804, 23.468], [0.479, 3.137, 22.365], [3.979, 4.508, 23.84], [0.442, 6.002, 19.689], [7.53, 7.538, 18.55], [0.353, 2.204, 18.37], [3.964, 5.854, 19.915], [9.041, 6.191, 17.972], [6.35, 3.935, 17.916], [0.39, 3.455, 20.221], [0.478, 4.507, 23.837], [9.228, 7.273, 22.071], [2.163, 0.831, 17.915], [7.481, 6.951, 23.89], [7.554, 8.66, 20.255], [7.478, 3.141, 22.363], [2.228, 7.27, 22.077], [7.425, 1.701, 16.479], [3.976, 8.389, 22.367], [9.226, 4.918, 19.818], [7.478, 9.759, 23.838], [0.476, 9.757, 23.834], [7.426, 6.004, 19.948], [2.228, 2.02, 22.076], [3.815, 0.565, 19.999], [4.105, 8.6, 20.157], [3.975, 6.95, 23.895], [5.796, 4.779, 19.695], [9.229, 2.023, 22.076], [0.71, 8.653, 16.172], [4.106, 3.369, 20.148], [2.097, 4.886, 19.803], [3.977, 3.14, 22.365], [3.793, 7.388, 18.592], [0.367, 3.02, 16.398], [2.071, 10.008, 19.794], [2.227, 5.8, 23.469], [5.727, 4.556, 21.882], [3.977, 1.7, 23.891], [3.979, 9.758, 23.84], [3.747, 2.096, 18.608], [7.476, 1.702, 23.889], [9.225, 9.801, 21.88], [4.266, 8.081, 16.561], [5.77, 10.23, 19.802], [9.228, 4.55, 21.879], [0.477, 1.698, 23.895], [9.178, 3.521, 18.327], [0.46, 7.305, 17.578], [0.492, 0.768, 19.901], [9.227, 5.803, 23.463], [7.56, 0.721, 19.985], [0.478, 8.386, 22.362], [2.23, 4.549, 21.884], [5.628, 2.301, 14.268], [7.065, 7.716, 16.268], [7.818, 9.971, 16.477], [2.069, 3.446, 18.405], [2.507, 9.725, 16.251], [2.182, 8.634, 18.287], [5.656, 6.569, 18.048], [3.459, 3.864, 14.6], [7.512, 10.459, 14.406], [0.483, 5.874, 16.158], [7.577, 4.115, 15.146], [3.181, 0.529, 14.646], [6.137, 0.13, 12.74], [7.875, 2.127, 14.347], [5.538, 3.79, 15.705], [2.165, 4.351, 16.302], [9.235, 0.888, 18.082], [7.406, 3.449, 20.237], [3.503, 2.144, 13.617], [2.346, 6.085, 17.944], [9.241, 4.63, 16.404]]}, "structure_after_r2SCAN": {"cell_angstrom": [10.5, 10.5, 29.0], "elements": "O O O O Si O O Si O Si O Si O O O O O Si Si O O Si Si Si O Si O O O Si O O O Si Si O O O Si O Si O O Si O Si O O Si O O O O O Si O O O O O O Si O Si Si O O O Si O O Si O O Hf O O O O O Hf O Hf Hf O O O Hf Hf O Hf Hf O O Hf Hf O O O O O O O O O Hf O O Hf Hf O O O O O O O Hf O O O Hf Hf Hf O Hf Hf O O O Hf O O O Hf O O O Hf O Hf O Hf O O O Sm O Sm O O O O O O O Sm Sm Zr Sm O O Zr O Sm", "tags": "111010101100111010101010011111110101000001110000000000011001110011110001112212122212112122222111111122121221212212112121112111222212211221112122111111111111111111111", "positions_angstrom": [[2.728, 5.652, 11.298], [7.764, 8.26, 9.556], [9.806, 2.186, 11.978], [5.884, 2.443, 5.377], [0.791, 1.66, 11.496], [0.564, 1.267, 5.292], [4.955, 6.233, 15.781], [8.22, 1.629, 8.177], [8.836, 5.971, 9.195], [3.934, 5.228, 10.255], [4.979, 0.571, 7.142], [3.121, 4.092, 7.559], [6.641, 8.908, 11.859], [0.545, 9.252, 9.613], [1.107, 7.833, 11.76], [8.508, 2.124, 5.137], [9.255, 9.123, 11.56], [9.2, 8.319, 5.754], [1.54, 8.224, 8.861], [8.0, 7.351, 5.148], [5.628, 1.13, 9.637], [5.835, 0.018, 8.395], [7.916, 8.26, 11.188], [1.862, 1.843, 8.654], [3.276, 1.653, 5.508], [4.413, 7.798, 8.936], [8.492, 1.957, 9.693], [3.184, 4.966, 8.872], [0.017, 5.438, 11.275], [1.296, 6.39, 10.98], [8.27, 4.15, 11.118], [1.192, 6.733, 9.395], [7.012, 6.582, 7.425], [8.962, 5.566, 10.77], [3.934, 6.487, 6.046], [3.047, 8.529, 9.404], [9.583, 1.3, 7.374], [5.411, 6.386, 5.352], [4.66, 1.943, 6.326], [0.157, 7.94, 5.105], [6.974, 6.236, 5.824], [0.919, 0.062, 11.864], [3.223, 1.895, 9.51], [8.433, 2.538, 11.169], [1.915, 0.639, 7.562], [9.534, 1.0, 5.77], [1.792, 3.168, 7.691], [2.84, 7.321, 5.187], [8.152, 7.243, 8.385], [7.395, 0.229, 7.989], [2.162, 9.77, 5.301], [4.149, 7.168, 7.488], [7.429, 4.682, 5.505], [3.195, 5.057, 6.272], [1.643, 8.293, 5.684], [4.439, 1.595, 11.876], [4.835, 6.587, 9.974], [9.048, 9.944, 5.503], [7.467, 2.858, 7.419], [8.205, 6.713, 11.628], [4.727, 3.817, 10.572], [5.422, 7.547, 16.563], [4.41, 3.12, 7.416], [1.981, 0.748, 5.917], [4.547, 2.147, 10.368], [0.77, 1.798, 9.85], [5.46, 9.019, 8.785], [1.872, 2.505, 12.302], [7.337, 3.072, 5.811], [9.196, 7.953, 7.357], [1.437, 8.235, 7.281], [0.331, 9.195, 11.234], [7.268, 1.918, 12.068], [9.046, 9.288, 18.273], [2.096, 1.193, 23.575], [0.343, 7.592, 23.999], [6.186, 9.832, 18.241], [2.099, 10.44, 21.99], [3.955, 3.466, 16.899], [5.597, 10.447, 21.987], [9.095, 1.194, 23.573], [5.596, 7.92, 22.188], [9.167, 10.642, 19.877], [5.596, 1.197, 23.571], [0.3, 9.383, 20.386], [5.488, 1.904, 18.576], [5.596, 2.67, 22.181], [7.332, 2.787, 18.56], [7.347, 9.034, 22.471], [7.347, 5.152, 23.944], [5.596, 6.447, 23.576], [0.348, 3.78, 22.473], [3.847, 5.151, 23.947], [0.317, 6.617, 19.794], [7.389, 8.107, 18.704], [0.226, 2.812, 18.461], [3.815, 6.476, 20.071], [8.903, 6.768, 18.116], [6.183, 4.509, 18.009], [0.272, 4.08, 20.311], [0.346, 5.15, 23.944], [9.097, 7.915, 22.178], [2.027, 1.417, 18.031], [7.349, 7.594, 23.998], [7.406, 9.28, 20.373], [7.347, 3.784, 22.47], [2.096, 7.913, 22.184], [7.292, 2.339, 16.529], [3.845, 9.032, 22.474], [9.104, 5.517, 19.921], [7.346, 10.402, 23.946], [0.345, 10.399, 23.941], [7.296, 6.6, 20.091], [2.096, 2.663, 22.183], [3.679, 1.185, 20.106], [3.978, 9.226, 20.265], [3.844, 7.592, 24.003], [5.656, 5.384, 19.8], [9.097, 2.666, 22.183], [0.492, 9.26, 16.311], [3.982, 3.988, 20.226], [1.973, 5.483, 19.891], [3.846, 3.783, 22.472], [3.646, 7.978, 18.734], [0.231, 3.581, 16.478], [1.933, 10.627, 19.898], [2.096, 6.443, 23.576], [5.596, 5.198, 21.989], [3.845, 2.343, 23.999], [3.847, 10.401, 23.948], [3.627, 2.685, 18.703], [7.345, 2.344, 23.996], [9.094, 10.443, 21.988], [4.135, 8.58, 16.69], [5.637, 10.822, 19.906], [9.097, 5.192, 21.986], [0.346, 2.341, 24.002], [9.048, 4.102, 18.439], [0.307, 7.877, 17.712], [0.357, 1.396, 20.002], [9.096, 6.446, 23.57], [7.433, 1.331, 20.074], [0.347, 9.029, 22.47], [2.098, 5.192, 21.991], [5.539, 2.764, 14.216], [6.915, 8.149, 16.41], [7.765, 10.533, 16.62], [1.966, 4.036, 18.479], [2.385, 10.287, 16.324], [2.032, 9.206, 18.421], [5.509, 7.108, 18.23], [3.376, 4.256, 14.546], [7.424, 10.896, 14.493], [0.332, 6.489, 16.266], [7.351, 4.66, 15.089], [3.286, 0.901, 14.588], [6.0, 0.198, 12.85], [7.78, 2.619, 14.27], [5.4, 4.22, 15.716], [2.084, 4.937, 16.306], [9.109, 1.471, 18.167], [7.265, 4.051, 20.331], [3.497, 2.524, 13.565], [2.216, 6.666, 18.068], [9.024, 5.214, 16.444]]}, "notes_on_the_results": {"known_limit": "Where our DFT code holds a lanthanide's 4f shell in the core, it uses pslibrary's PAW files with an added f projector. That projector was set by agreement with VASP, so a repeat in VASP isn't wholly independent. "}, "run_times": ["melt and quench of 2 cells with the learned potential PET-MAD, 64 runs (165 atoms): 2,221 to 6,675 s each on 4 vCPUs (AMD EPYC, Intel Xeon).", "r²SCAN relaxation in our DFT code, 128 runs (165 atoms): 161 to 1,222 s each on 16 vCPUs (AMD EPYC, Intel Xeon).", "HSE06 single point in our DFT code, 4 runs (165 atoms): 526 to 1,057 s each on 16 vCPUs (AMD EPYC, Intel Xeon)."]}